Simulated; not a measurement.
{"formula": "TbAl4", "space_group": "Imma", "property": "surface energy and work function", "of": {"face": "(1 0 0)", "termination": "TbAl4, with TbAl4 at 2.20 Å beneath it as cut"}, "method": {"name": "r²SCAN on a slab", "program": "our DFT code", "known_error": "In our r²SCAN tests, work functions were 0.2 eV too low on average and up to 0.7 (37 faces of 16 crystals), and five elements' mean surface energies within 21% of measurement; compounds' are untested."}, "notes": ["The surface stress is rough: in our test on one face of a metal, it went from 0.8 to 1.9 N/m with the mesh and the thickness.", "The cut breaks 23.4 Al–Al (2.62 to 3.11 Å) and 18.7 Tb–Al (3.07 to 3.11 Å) bonds per nm², for the two new faces together.", "The slab is bare and stoichiometric. A learned potential (PET-OMat) chose its cut and starting positions, from which r²SCAN relaxed it. A reconstruction may have been missed, and no other thickness was tried.", "The remaining notes are on the crystal's structure and ground state.", "Tb is calculated as trivalent, with its 4f electrons held in the core, so their moment and levels are left out. Its PAW file is pslibrary's, regenerated with an added f projector that was set by agreement with VASP."], "structure": {"cell": {"a": 4.405, "b": 6.258, "c": 13.672}, "sites": [["Tb", "4e", 0, 0.25, 0.3875], ["Al", "4a", 0, 0, 0], ["Al", "4e", 0, 0.25, 0.6134], ["Al", "8h", 0, 0.0366, 0.8019]], "relaxed_in": "r²SCAN", "starting_structure": "a calculated one from the Materials Project", "slab": {"atoms": 50, "thickness_A": 11.0, "surface_cell": {"a": 6.26, "b": 13.67, "gamma": 90.0}}}, "values": {"surface_energy_J_per_m2": 1.21, "work_function_eV": 3.99, "tensile_surface_stress_averaged_over_directions_N_per_m": 1.5, "outer_atoms_move_out_from_slab_middle_A": {"Tb": -0.04, "Al": {"least": -0.2, "greatest": 0.16}}}, "ground_state": {"method": "r²SCAN", "program": "our DFT code", "energy_above_hull_meV_per_atom": 13, "magnetic_order_without_4f_moments": "none"}, "run_times": {"this_property": ["The learned potential PET-OMat, first guess at the structure, which DFT may not use (10 atoms): 10 s on 4 vCPUs (Intel Xeon).", "The learned potential PET-OMat, screening and relaxations of candidate slabs, 4 runs (at most 112 atoms): from 38 s (1 face) to 2.9 min (14 faces) on 16 vCPUs, summing to 5.2 min.", "Our DFT code, r²SCAN relaxation in a fixed cell (50 atoms, 18 k-points, cell with vacuum, 5 steps): 5 s on one H100 GPU.", "Our DFT code, r²SCAN relaxation in a fixed cell, 5 runs (cell with vacuum): from 10 s (20 atoms, 54 k-points, 4 steps) to 43 s (60 atoms, 25 k-points, 5 steps) on 16 vCPUs (AMD EPYC), summing to 2.5 min.", "Our DFT code, r²SCAN single point, 4 runs: from 59 s (10 atoms, 1,080 k-points) to 2.4 min (20 atoms, 630 k-points) on 4 vCPUs, summing to 7.1 min.", "Our DFT code, r²SCAN single point, 8 runs: from 15 s (20 atoms, 117 k-points, cell with vacuum) to 1.9 min (60 atoms, 49 k-points, cell with vacuum) on 16 vCPUs, summing to 6.2 min.", "Together these used 4.2 vCPU-hours and 5 s of an H100.", "These runs were for 6 cuts of its faces together."]}}